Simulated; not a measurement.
{"formula": "Zn2VO4", "space_group": "P4_122", "property": "infrared spectrum", "method": {"name": "r²SCAN+U (U = 1 eV on V), from the harmonic vibrations at Γ and the Born charges, with those charges from Berry phases, and with the electronic permittivity in HSE06", "program": "dft", "known_error": "In our tests of r²SCAN on 200 measured infrared and Raman lines of 41 crystals, half of the frequencies were within 1.6% and nine in ten within 7%, soft ones worst, but no intensity was compared with a measurement; none of those tests was on a magnet."}, "notes": ["In our tests HSE06's electronic permittivity was 5% below the measured one in MnO, and 7 to 25% below PBEsol+U's in four oxides.", "By symmetry, the optical modes are 9A1 + 10B1 + 11B2, seen in Raman spectra alone; 11A2, seen in infrared spectra alone; and 20E, seen in both Raman and infrared spectra.", "Only a few kinds of bond are examined in naming a mode's motion, so it may also stretch others.", "The magnetic order has less symmetry than the atoms, and the modes are averaged over its domains, so any splitting that it causes is left out.", "The lines are at their harmonic, transverse frequencies, and a negative one is imaginary. Stability away from Γ wasn't calculated. Intensities are areas, averaged over directions and for a mole of the formula as it's written. A relative one has the largest as 100, and is null where symmetry forbids the line. Brackets give the direction of the field that is absorbed. Only the main shares of the kinetic energy are given.", "The remaining notes are on the crystal's structure and ground state.", "r²SCAN+U can choose the wrong magnetic order, or give one to a crystal that really has none.", "A U can give moments to a compound with one d electron that really has none, as it does the metal SrVO₃, and VO₂, whose ions really pair."], "caution": "Some of these results are doubtful; see the notes after them.", "values": {"infrared_active_lines": 31, "strongest_line_cm-1": null, "as_calculated_for_the_unstable_structure": {"strongest_line_cm-1": 273, "its_intensity_km_per_mol": 986, "total_intensity_km_per_mol": 7041, "highest_polar_longitudinal_frequency_cm-1": 733, "lines": [{"frequency_cm-1": -247, "symmetry": "B2", "relative_intensity": null, "raman_active": true, "kinetic_energy": "O 83%", "motion": "stretches V–O and Zn–O"}, {"frequency_cm-1": -237, "symmetry": "A2 (∥ c)", "relative_intensity": 23, "raman_active": false, "kinetic_energy": "O 61%, V 25%"}, {"frequency_cm-1": -130, "symmetry": "E (⊥ c)", "relative_intensity": 85, "raman_active": true, "kinetic_energy": "O 64%, Zn 24%"}, {"frequency_cm-1": 98, "symmetry": "B1", "relative_intensity": null, "raman_active": true, "kinetic_energy": "Zn 94%"}, {"frequency_cm-1": 108, "symmetry": "A2 (∥ c)", "relative_intensity": 0, "raman_active": false, "kinetic_energy": "Zn 66%, O 20%"}, {"frequency_cm-1": 108, "symmetry": "A1", "relative_intensity": null, "raman_active": true, "kinetic_energy": "Zn 81%"}, {"frequency_cm-1": 109, "symmetry": "E (⊥ c)", "relative_intensity": 0, "raman_active": true, "kinetic_energy": "Zn 84%"}, {"frequency_cm-1": 115, "symmetry": "B2", "relative_intensity": null, "raman_active": true, "kinetic_energy": "Zn 75%, V 16%"}, {"frequency_cm-1": 115, "symmetry": "B1", "relative_intensity": null, "raman_active": true, "kinetic_energy": "Zn 55%, V 35%"}, {"frequency_cm-1": 136, "symmetry": "E (⊥ c)", "relative_intensity": 0, "raman_active": true, "kinetic_energy": "Zn 74%, V 22%"}, {"frequency_cm-1": 145, "symmetry": "B2", "relative_intensity": null, "raman_active": true, "kinetic_energy": "Zn 81%"}, {"frequency_cm-1": 146, "symmetry": "A2 (∥ c)", "relative_intensity": 1, "raman_active": false, "kinetic_energy": "Zn 80%, O 16%"}, {"frequency_cm-1": 154, "symmetry": "E (⊥ c)", "relative_intensity": 3, "raman_active": true, "kinetic_energy": "Zn 84%"}, {"frequency_cm-1": 163, "symmetry": "A1", "relative_intensity": null, "raman_active": true, "kinetic_energy": "Zn 77%, V 19%"}, {"frequency_cm-1": 163, "symmetry": "E (⊥ c)", "relative_intensity": 1, "raman_active": true, "kinetic_energy": "Zn 66%, O 19%, V 16%"}, {"frequency_cm-1": 170, "symmetry": "B2", "relative_intensity": null, "raman_active": true, "kinetic_energy": "Zn 69%, V 24%"}, {"frequency_cm-1": 171, "symmetry": "B1", "relative_intensity": null, "raman_active": true, "kinetic_energy": "Zn 91%"}, {"frequency_cm-1": 179, "symmetry": "A2 (∥ c)", "relative_intensity": 2, "raman_active": false, "kinetic_energy": "Zn 56%, O 26%, V 17%"}, {"frequency_cm-1": 196, "symmetry": "E (⊥ c)", "relative_intensity": 24, "raman_active": true, "kinetic_energy": "Zn 56%, O 40%"}, {"frequency_cm-1": 218, "symmetry": "E (⊥ c)", "relative_intensity": 7, "raman_active": true, "kinetic_energy": "V 39%, Zn 33%, O 29%"}, {"frequency_cm-1": 220, "symmetry": "A2 (∥ c)", "relative_intensity": 3, "raman_active": false, "kinetic_energy": "Zn 59%, V 25%, O 16%"}, {"frequency_cm-1": 237, "symmetry": "E (⊥ c)", "relative_intensity": 6, "raman_active": true, "kinetic_energy": "O 59%, Zn 29%"}, {"frequency_cm-1": 261, "symmetry": "A1", "relative_intensity": null, "raman_active": true, "kinetic_energy": "O 95%", "motion": "stretches Zn–O"}, {"frequency_cm-1": 268, "symmetry": "B2", "relative_intensity": null, "raman_active": true, "kinetic_energy": "V 55%, Zn 28%, O 17%"}, {"frequency_cm-1": 269, "symmetry": "A2 (∥ c)", "relative_intensity": 9, "raman_active": false, "kinetic_energy": "O 91%", "motion": "stretches Zn–O"}, {"frequency_cm-1": 273, "symmetry": "E (⊥ c)", "relative_intensity": 100, "raman_active": true, "kinetic_energy": "O 49%, Zn 44%", "motion": "stretches Zn–O"}, {"frequency_cm-1": 277, "symmetry": "B1", "relative_intensity": null, "raman_active": true, "kinetic_energy": "Zn 37%, V 32%, O 30%"}, {"frequency_cm-1": 290, "symmetry": "A2 (∥ c)", "relative_intensity": 31, "raman_active": false, "kinetic_energy": "Zn 43%, O 43%", "motion": "stretches Zn–O"}, {"frequency_cm-1": 293, "symmetry": "B2", "relative_intensity": null, "raman_active": true, "kinetic_energy": "O 88%", "motion": "stretches Zn–O"}, {"frequency_cm-1": 296, "symmetry": "A1", "relative_intensity": null, "raman_active": true, "kinetic_energy": "V 55%, Zn 31%"}, {"frequency_cm-1": 305, "symmetry": "B2", "relative_intensity": null, "raman_active": true, "kinetic_energy": "O 88%", "motion": "stretches Zn–O"}, {"frequency_cm-1": 306, "symmetry": "B1", "relative_intensity": null, "raman_active": true, "kinetic_energy": "O 90%", "motion": "stretches Zn–O"}, {"frequency_cm-1": 317, "symmetry": "E (⊥ c)", "relative_intensity": 76, "raman_active": true, "kinetic_energy": "V 57%, O 32%"}, {"frequency_cm-1": 322, "symmetry": "E (⊥ c)", "relative_intensity": 0, "raman_active": true, "kinetic_energy": "O 90%", "motion": "stretches Zn–O"}, {"frequency_cm-1": 349, "symmetry": "A1", "relative_intensity": null, "raman_active": true, "kinetic_energy": "O 95%"}, {"frequency_cm-1": 353, "symmetry": "A2 (∥ c)", "relative_intensity": 29, "raman_active": false, "kinetic_energy": "O 67%, V 21%", "motion": "stretches V–O and Zn–O"}, {"frequency_cm-1": 363, "symmetry": "E (⊥ c)", "relative_intensity": 7, "raman_active": true, "kinetic_energy": "O 77%, V 16%", "motion": "stretches Zn–O"}, {"frequency_cm-1": 374, "symmetry": "B1", "relative_intensity": null, "raman_active": true, "kinetic_energy": "O 79%", "motion": "stretches Zn–O"}, {"frequency_cm-1": 375, "symmetry": "E (⊥ c)", "relative_intensity": 32, "raman_active": true, "kinetic_energy": "O 54%, V 33%"}, {"frequency_cm-1": 384, "symmetry": "A2 (∥ c)", "relative_intensity": 67, "raman_active": false, "kinetic_energy": "O 60%, V 33%", "motion": "stretches V–O"}, {"frequency_cm-1": 397, "symmetry": "B2", "relative_intensity": null, "raman_active": true, "kinetic_energy": "V 69%, Zn 20%"}, {"frequency_cm-1": 435, "symmetry": "B1", "relative_intensity": null, "raman_active": true, "kinetic_energy": "O 96%", "motion": "stretches V–O and Zn–O"}, {"frequency_cm-1": 437, "symmetry": "E (⊥ c)", "relative_intensity": 4, "raman_active": true, "kinetic_energy": "O 99%", "motion": "stretches V–O"}, {"frequency_cm-1": 465, "symmetry": "B2", "relative_intensity": null, "raman_active": true, "kinetic_energy": "O 95%"}, {"frequency_cm-1": 468, "symmetry": "A1", "relative_intensity": null, "raman_active": true, "kinetic_energy": "O 98%"}, {"frequency_cm-1": 475, "symmetry": "E (⊥ c)", "relative_intensity": 20, "raman_active": true, "kinetic_energy": "O 93%", "motion": "stretches Zn–O"}, {"frequency_cm-1": 502, "symmetry": "E (⊥ c)", "relative_intensity": 79, "raman_active": true, "kinetic_energy": "O 84%", "motion": "stretches V–O and Zn–O"}, {"frequency_cm-1": 516, "symmetry": "B1", "relative_intensity": null, "raman_active": true, "kinetic_energy": "O 85%", "motion": "stretches Zn–O"}, {"frequency_cm-1": 521, "symmetry": "A1", "relative_intensity": null, "raman_active": true, "kinetic_energy": "O 98%", "motion": "stretches Zn–O"}, {"frequency_cm-1": 528, "symmetry": "A2 (∥ c)", "relative_intensity": 2, "raman_active": false, "kinetic_energy": "O 95%", "motion": "stretches Zn–O"}, {"frequency_cm-1": 545, "symmetry": "B1", "relative_intensity": null, "raman_active": true, "kinetic_energy": "O 96%", "motion": "stretches Zn–O"}, {"frequency_cm-1": 546, "symmetry": "B2", "relative_intensity": null, "raman_active": true, "kinetic_energy": "O 94%", "motion": "stretches Zn–O and V–O"}, {"frequency_cm-1": 563, "symmetry": "E (⊥ c)", "relative_intensity": 35, "raman_active": true, "kinetic_energy": "O 95%", "motion": "stretches Zn–O"}, {"frequency_cm-1": 574, "symmetry": "A2 (∥ c)", "relative_intensity": 42, "raman_active": false, "kinetic_energy": "O 79%, V 18%", "motion": "stretches Zn–O and V–O"}, {"frequency_cm-1": 601, "symmetry": "E (⊥ c)", "relative_intensity": 18, "raman_active": true, "kinetic_energy": "O 85%", "motion": "stretches V–O and Zn–O"}, {"frequency_cm-1": 608, "symmetry": "A1", "relative_intensity": null, "raman_active": true, "kinetic_energy": "O 87%", "motion": "stretches V–O and Zn–O"}, {"frequency_cm-1": 644, "symmetry": "E (⊥ c)", "relative_intensity": 4, "raman_active": true, "kinetic_energy": "O 90%", "motion": "stretches Zn–O and V–O"}, {"frequency_cm-1": 646, "symmetry": "B1", "relative_intensity": null, "raman_active": true, "kinetic_energy": "O 99%", "motion": "stretches V–O"}, {"frequency_cm-1": 657, "symmetry": "B2", "relative_intensity": null, "raman_active": true, "kinetic_energy": "O 95%", "motion": "stretches Zn–O and V–O"}, {"frequency_cm-1": 683, "symmetry": "E (⊥ c)", "relative_intensity": 3, "raman_active": true, "kinetic_energy": "O 96%", "motion": "stretches V–O and Zn–O"}, {"frequency_cm-1": 707, "symmetry": "A1", "relative_intensity": null, "raman_active": true, "kinetic_energy": "O 98%", "motion": "stretches Zn–O and V–O"}]}}, "structure": {"cell": {"a": 5.943, "c": 8.365}, "sites": [["Zn", "4a", 0, 0.2468, 0], ["Zn", "4c", 0.2524, 0.2524, 0.375], ["V", "4b", 0.5, 0.2437, 0], ["O", "8d", 0.0264, 0.269, 0.7501], ["O", "8d", 0.2695, 0.486, 0.9828]], "relaxed_in": "r²SCAN+U (U = 1 eV on V)", "starting_structure": "a calculated one from the Alexandria database"}, "ground_state": {"method": "r²SCAN+U", "program": "dft", "energy_above_hull_meV_per_atom": 19, "magnetic_order": "antiferromagnetic"}, "notes_on_the_results": {"notes": ["The second strongest line, at 130i cm⁻¹, is 85% as strong as the strongest, so a small error could make them change places. No line or strength counts as a value, since the structure is unstable.", "The Born charges, as means over directions and each element's atoms, are 2.37 for Zn, 5.15 for V and −2.47 for O. A line's dipole needn't follow from the mean Born charges, since their principal values run from 1.64 to 3.34 for Zn, from 3.77 to 6.88 for V and from −3.79 to −1.64 for O.", "An imaginary frequency means that in r²SCAN+U the crystal would distort along that vibration. Moving the atoms along the vibration at 247i cm⁻¹ would lower the space group to C222_1."]}, "run_times": {"this_property": ["r²SCAN+U finite-difference Γ-point phonons with their ground state (28 atoms, 72 k-points, spin-polarised): 60 min on 16 vCPUs (AMD EPYC).", "r²SCAN+U single point with Berry-phase polarisation, 44 runs (28 atoms, 245 k-points, spin-polarised): 70 s to 3.2 min each on 16 vCPUs (AMD EPYC), summing to 1.8 h.", "HSE06 single point (28 atoms, 36 k-points, spin-polarised): 16 min on 16 vCPUs (AMD EPYC).", "HSE06 DFPT permittivity and Born charges with their ground state (28 atoms, 36 k-points, further k-points of its own for the field's response, spin-polarised): 15 min on 32 vCPUs (AMD EPYC).", "Together these used 57 vCPU-hours."]}}